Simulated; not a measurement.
{"defect": "a vacancy of Si", "place": "0.9 Å into the Si₀.₅Ge₀.₅ from interface 1, strained Si₀.₅Ge₀.₅(001) under SiO₂", "stack": "SiO₂ on strained Si₀.₅Ge₀.₅(001)", "series": ["the Si vacancy in a stack of SiO₂ on strained Si₀.₅Ge₀.₅(001), by its depth at interface 1, strained Si₀.₅Ge₀.₅(001) under SiO₂"], "model": "The clean cell has 208 atoms and is 10.9 × 10.9 Å in the plane. It repeats 18 Å of Si₀.₅Ge₀.₅ and 12 Å of amorphous SiO₂, with no vacuum. In the plane the Si₀.₅Ge₀.₅ has r²SCAN's lattice constant of Si (a = 5.444 Å). The alloy is ordered, but its atoms that bond to the film's anions are all Si, and so are those that bear H. Its band edges are those of a 16-atom cell, which in r²SCAN lay within 0.06 eV (about 10% of the gap) of the mean of six random 64-atom ones. The film is one small, fully bonded network of about 2.2 g/cm³, which stands in for the glass. The channel's atoms with one, two and three bonds to O number 2, 5 and 2 at interface 1, and 2, 5 and 0 at interface 2. The cell has the bonds of a model of SiO₂ on Si(001). That is one of 48 networks that were annealed by switching bonds under a model of springs, with six H atoms on chosen sorts of site. The learned potential PET-MAD relaxed the lowest, and r²SCAN chose among eight for a low energy, a clean gap, a small field in the channel and a usual density. The cell was aged until 47 anneals and pushes with PET-MAD proposed nothing that r²SCAN put 0.01 eV lower. r²SCAN then relaxed its atoms and its period. A real interface has many local structures, and this is only one. The disorder of so small a cell leaves a built-in field of about 0.5 V/nm in the film, in HSE06, which shifts its levels with depth.", "method": "Plane-wave PAW DFT in our DFT code, with waves that fade out about a cutoff of 510 eV and end at 561, the one k-point (¼, ¼, ¼) and 0.01 eV of Gaussian smearing. The meta-GGA r²SCAN and the screened hybrid HSE06 each relaxed all the atoms, at a fixed lattice. The learned potential PET-MAD, which knows no charge, relaxed 70 starts near this site and proposed 22 forms. Rough neutral single points, and then the relaxed states' orbitals, suggested which charges could be stable with the Fermi level between about -1.6 and 2.5 eV on HSE06's scale below. No charge past ±4 was tried, nor past ±2 in a cell that differs from the clean one only by an O atom or an added H. r²SCAN relaxed the likeliest forms, and some that were built by rule, with the charge 0, −1, −2, −3 or −4. In each charge that it held, it also relaxed any new form among the lowest two that another learned potential found from those forms and 32 or more distortions. That search had two rounds, whose starts and forms are counted together, repeats included. The second had more and other distortions, and handed up to twice as many forms to r²SCAN. HSE06 relaxed the lowest of them and further starts, with the charge 0, −1 or −2. Each charge's lowest state was then solved again, in every functional, with a free spin and a search for lower electronic states. A charge counts only if it stays at the defect. Its periodic images are removed by this study's own solution of Komsa and Pasquarello's model, with a Gaussian charge and a fitted dipole between layers of calculated permittivity, lined up at the far atoms. As a check, HSE06 relaxed each state again in a cell of twice the area, without that search. A layer's band edges are calculated apart, in the same functional on a k-mesh, and lined up by the potential at its inner atoms. They are the bulk material's, and lack a thin layer's confinement, though a monolayer's are those of the lone sheet. A crystal's have r²SCAN's shift from spin–orbit coupling, which nothing else has, and a glass's lie in the tails of its bands. No energy has vibrations or temperature.", "known_errors": "Against 10 measured levels of dangling bonds at Si and SiC under SiO₂, HSE06 was 0.58 eV off on average (28% of the gap). That failed our check, as it did no better between like cases than predicting no change. On Si its +1/0 levels were on average 0.31 eV too low (28%), and its 0/−1 levels 0.13 eV too high (12%). On SiC those of a C adatom over a second-layer C, which may not be the measured centre, were 2.01 eV too high (62%). Against 46 measured levels of main-group defects in bulk crystals, placed in the middle of such stacks' channels, HSE06 gave a value for 43, and was 0.13 eV off on average (7% of the gap). That missed our marks, but beat predicting no change between like cases. Against 24 measured levels of transition metals placed likewise, HSE06 was 0.18 eV off on average (13% of the gap). That passed our check. Against 9 measured levels in insulators, which are less surely assigned, HSE06 gave a value for 7, and was 0.54 eV off on average (8% of the insulator's calculated gap), mostly too low. That missed our marks, but beat predicting no change between like cases. Against 36 measured valence offsets at insulators, HSE06 was 0.73 eV off on average (36% of their size), mostly too low. That missed our marks, but beat predicting no change between like cases. HSE06's isotropic hyperfine couplings were a median of 22% from 9 measured ones. That missed our marks, but beat predicting no change between like cases. This stack's HSE06 barrier for electrons from Si₀.₅Ge₀.₅ into amorphous SiO₂, as a mean over its interfaces, is 0.70 eV (23%) under one laboratory's measurement. A 4×4 k-mesh moved r²SCAN's formation energies of seven defects by up to 0.03 eV (about 1%) in a stack on Si that is 12 Å wide, and a Si vacancy's by 0.18 eV (about 5%) in one of 11 Å. The search for forms had one round unless the method says two, and it can miss a lower one, above all in a glass. After one round, a harder search put some charge over 0.1 eV lower in r²SCAN in 18 of 70 random defects, by 0.55 eV on average (19% of those formation energies) and up to 1.3. After two, a third round did so in 8 of 50 others, by 0.47 eV on average (23% of those formation energies) and up to 1.0. A state with fewer than two unpaired electrons had our DFT code's light search for lower electronic states, and its standard one lowered none of 180 such states. In 139 defects, VASP's r²SCAN levels on the same structures differed by 0.02 eV on average (0.8% of the first layer's HSE06 gap).", "notes": ["In HSE06's charge 0 and −1 a neighbouring Si has moved into the vacant site and left its own, which makes another defect. So a level between such a charge and another joins two different defects.", "A cell of twice the area moves HSE06's energy of charge 0 by +0.19 eV, so the values aren't converged to better than that.", "At a level outside the gap of Si₀.₅Ge₀.₅, one of the two charges would in time give its carrier to those bands. It stays at the defect here, since this thin cell's gap is wider or its own atoms hold it."], "conventions": "Edges, levels and orbitals count from each functional's own valence edge of Si₀.₅Ge₀.₅, where that layer comes nearest to the defect. A formation energy has the Fermi level there, and exchanges atoms with Si. A solid element has its r²SCAN structure, a dense k-mesh, and no spin unless it's Cr, Mn, Fe, Co or Ni. Atoms keep their numbers in the clean stack. The near atoms' places count from the defect's centre, with z across the layers. Each is at its periodic image nearest that, so a bond may cross the cell's edge. An IAO charge is an atom's charge in our DFT code's intrinsic atomic orbitals. A distortion includes any shift of whole layers against each other, which so small a cell can exaggerate.", "the_site_in_the_clean_stack_in_HSE06": {"atoms": [{"atom": "Si98", "bonds_angstrom": ["O 1.627", "O 1.649", "Ge 2.298", "Si 2.311"], "bond_angles_degrees": [103.1, 105.7, 109.0, 111.1, 111.9, 116.0], "iao_charge": 1.08}], "distances_between_its_neighbours_angstrom": [2.67, 3.13, 3.15, 3.28, 3.29, 3.91]}, "band_edges_eV": {"HSE06": {"Si₀.₅Ge₀.₅": {"valence": 0.0, "conduction": 0.74}, "amorphous SiO₂": {"valence": -3.99, "conduction": 3.48}}, "HISS": {"Si₀.₅Ge₀.₅": {"valence": 0.0, "conduction": 0.98}, "amorphous SiO₂": {"valence": -4.53, "conduction": 4.01}}, "TASK": {"Si₀.₅Ge₀.₅": {"valence": 0.0, "conduction": 0.72}, "amorphous SiO₂": {"valence": -3.8, "conduction": 4.69}}, "r²SCAN": {"Si₀.₅Ge₀.₅": {"valence": 0.0, "conduction": 0.42}, "amorphous SiO₂": {"valence": -3.37, "conduction": 2.99}}, "G₀W₀ from HSE06, in the bulk crystal, on HSE06's scale, with no like correction to the defect's levels": {"known_error": "G₀W₀'s edges aren't shown to be better than the hybrids'. It has no vertex terms or vibrations, its gap of Si is 1.41 eV, or 26% over the 1.12 measured at room temperature, and a start from r²SCAN made seven crystals' gaps 6 to 15% narrower.", "Si₀.₅Ge₀.₅": {"valence": -0.55, "conduction": 0.43}}}, "lowest held charges as the Fermi level rises through the gap of Si₀.₅Ge₀.₅": {"HSE06": ["0", "−1"], "HISS": ["0", "−1"], "TASK": ["0", "−1"], "r²SCAN": ["0", "−1"]}, "charge_transition_levels": [{"charges": "0/−1", "eV": {"HSE06": 0.62, "HISS": 0.78, "TASK": 0.44, "r²SCAN": 0.38}, "against Si₀.₅Ge₀.₅": {"in the gap": ["HSE06", "HISS", "TASK", "r²SCAN"]}, "in_HSE06": {"both_charges_can_be_the_lowest": true, "mass_weighted_distortion_angstrom_root_u": 3.1, "from the edges of Si₀.₅Ge₀.₅, eV": {"over_valence": 0.62, "under_conduction": 0.12}, "from the edges of amorphous SiO₂, eV": {"over_valence": 4.61, "under_conduction": 2.86}, "at the fixed atoms of charge 0": {"vertical_level_eV": 0.78, "relaxation_energy_eV": 0.16}, "at the fixed atoms of charge −1": {"vertical_level_eV": 0.46, "relaxation_energy_eV": 0.15}, "eV in a cell of twice the area": 0.48}}, {"charges": "−1/−2", "eV": {"HSE06": 1.79, "HISS": 2.21, "TASK": 1.96, "r²SCAN": 1.63}, "against Si₀.₅Ge₀.₅": {"over the conduction edge": ["HSE06", "HISS", "TASK", "r²SCAN"]}, "in_HSE06": {"both_charges_can_be_the_lowest": true, "mass_weighted_distortion_angstrom_root_u": 12.3, "note": "The two charges differ in their bonds, so the distortion and any relaxation energy include that rebonding, which may have a barrier.", "from the edges of Si₀.₅Ge₀.₅, eV": {"over_valence": 1.79, "under_conduction": -1.06}, "from the edges of amorphous SiO₂, eV": {"over_valence": 5.78, "under_conduction": 1.69}, "at the fixed atoms of charge −2": {"vertical_level_eV": 0.19, "relaxation_energy_eV": 1.6}, "eV in a cell of twice the area": 1.8}}], "U = E(q+1) + E(q−1) − 2E(q), in eV, by q": {"−1": {"HSE06": 1.18, "HISS": 1.43, "TASK": 1.51, "r²SCAN": 1.25}}, "charge_states": [{"charge": "0", "formation_energy_eV": {"HSE06": 0.79, "HISS": 1.13, "r²SCAN": 0.68}, "in_HSE06": {"net_spin_moment_mu_B": 0, "atoms": [{"atom": "O203", "bonds_angstrom": {"Si90": 1.62, "Si123": 1.621}, "bond_angles_degrees": [154.9], "iao_charge": -0.92, "iao_charge_in_the_clean_stack": -0.91}, {"atom": "O208", "bonds_angstrom": {"Si90": 1.63, "Si99": 1.644}, "bond_angles_degrees": [138.6], "iao_charge": -0.89, "iao_charge_in_the_clean_stack": -0.88}, {"atom": "Ge95", "bonds_angstrom": {"Si85": 2.439, "Ge84": 2.446, "Si90": 2.519, "Ge103": 2.609}, "bond_angles_degrees": [102.9, 104.3, 105.7, 107.7, 110.2, 124.3], "iao_charge": -0.1, "iao_charge_in_the_clean_stack": -0.16}, {"atom": "Si90", "bonds_angstrom": {"O203": 1.62, "O208": 1.63, "O108": 1.661, "Ge95": 2.519}, "bond_angles_degrees": [92.6, 96.7, 105.2, 107.9, 112.1, 141.0], "iao_charge": 1.46, "iao_charge_in_the_clean_stack": 0.49}, {"atom": "Si81", "bonds_angstrom": {"Si76": 2.323, "Ge73": 2.378, "Ge91": 2.464}, "bond_angles_degrees": [101.2, 102.1, 109.3], "iao_charge": 0.02, "iao_charge_in_the_clean_stack": -0.02}, {"atom": "Ge82", "bonds_angstrom": {"Si74": 2.415, "Ge77": 2.431, "Ge93": 2.572}, "bond_angles_degrees": [99.7, 101.3, 108.5], "iao_charge": -0.01, "iao_charge_in_the_clean_stack": -0.06}], "distances_across_the_defect_angstrom": {"O203–Si90": 1.62, "O208–Si90": 1.63, "Ge95–Si90": 2.52, "O203–O208": 2.7, "O203–Ge95": 3.06, "O208–Ge95": 3.16}, "new_bonds_angstrom": {"Si90–Ge95": 2.52, "Si90–O203": 1.62, "Si90–O208": 1.63}, "broken_bonds_angstrom": {"Si81–Si90": 3.81, "Ge82–Si90": 4.06}, "largest_move_of_a_host_atom_angstrom": {"within 5 Å": 2.12, "beyond": 0.43}, "included_correction_for_periodic_images_eV": 0.0, "near_atoms_angstrom": {"Si90": [-0.52, -0.35, 0.41], "Ge95": [1.17, 0.72, -1.12], "O203": [0.59, -0.66, 1.55], "O208": [-1.37, 1.0, 0.74], "O108": [-1.64, -1.58, 0.44], "Si123": [2.0, -1.23, 2.1], "Si99": [-2.49, 1.97, 0.01], "Ge84": [-0.05, 2.14, -2.7], "Ge103": [2.49, 2.41, 0.37], "Si85": [2.7, -0.51, -2.56], "O171": [2.43, -2.57, 1.31], "O152": [3.23, -0.16, 2.05], "Si81": [-2.43, -0.79, -2.86], "Si97": [-3.11, -2.36, 0.4], "Ge82": [-0.37, -2.94, -2.71], "O200": [0.44, 2.95, 2.69], "Si92": [-1.45, 3.54, -1.38], "Ge91": [-3.83, 0.64, -1.43], "Si76": [-1.34, 0.78, -4.19], "Ge77": [1.31, -1.81, -4.05], "Ge93": [1.16, -4.4, -1.24], "Ge73": [-4.07, -1.91, -4.15], "Si74": [-1.45, -4.61, -4.08]}}, "change of HSE06's formation energy in a cell of twice the area, eV": 0.19, "higher_forms_without_the_electronic_search": {"r²SCAN": [{"eV_higher": 1.46, "net_spin_moment_mu_B": 0, "new_bonds_angstrom": {"Si90–O208": 1.69, "Ge95–O203": 1.86}}, {"eV_higher": 2.84, "net_spin_moment_mu_B": 0, "new_bonds_angstrom": {"Si90–O107": 1.87, "Ge95–O203": 1.84, "Ge95–O208": 2.01}, "broken_bonds_angstrom": {"Si85–Ge95": 2.77}}]}}, {"charge": "−1", "formation_energy_eV": {"HSE06": 1.4, "HISS": 1.91, "r²SCAN": 1.06}, "in_HSE06": {"net_spin_moment_mu_B": 1, "atoms": [{"atom": "O203", "bonds_angstrom": {"Si123": 1.619, "Si90": 1.629}, "bond_angles_degrees": [154.6], "iao_charge": -0.92, "iao_charge_in_the_clean_stack": -0.91}, {"atom": "O208", "bonds_angstrom": {"Si90": 1.632, "Si99": 1.645}, "bond_angles_degrees": [140.4], "iao_charge": -0.9, "iao_charge_in_the_clean_stack": -0.88}, {"atom": "Ge95", "bonds_angstrom": {"Si85": 2.438, "Ge84": 2.447, "Si90": 2.514, "Ge103": 2.619}, "bond_angles_degrees": [103.7, 103.9, 106.0, 107.4, 110.0, 124.1], "iao_charge": -0.1, "iao_charge_in_the_clean_stack": -0.16}, {"atom": "Si90", "bonds_angstrom": {"O203": 1.629, "O208": 1.632, "O108": 1.659, "Ge95": 2.514}, "bond_angles_degrees": [92.1, 96.9, 104.7, 106.4, 111.7, 143.4], "iao_charge": 1.46, "iao_charge_in_the_clean_stack": 0.49}, {"atom": "Si81", "bonds_angstrom": {"Si76": 2.31, "Ge73": 2.378, "Ge91": 2.407}, "bond_angles_degrees": [103.2, 105.3, 107.1], "iao_charge": -0.09, "iao_charge_in_the_clean_stack": -0.02}, {"atom": "Ge82", "bonds_angstrom": {"Si74": 2.427, "Ge77": 2.445, "Ge93": 2.525}, "bond_angles_degrees": [99.3, 100.8, 102.4], "iao_charge": -0.12, "iao_charge_in_the_clean_stack": -0.06}], "distances_across_the_defect_angstrom": {"O203–Si90": 1.63, "O208–Si90": 1.63, "Ge95–Si90": 2.51, "O203–O208": 2.7, "O203–Ge95": 3.05, "O208–Ge95": 3.16}, "new_bonds_angstrom": {"Si90–Ge95": 2.51, "Si90–O203": 1.63, "Si90–O208": 1.63}, "broken_bonds_angstrom": {"Si81–Si90": 3.73, "Ge82–Si90": 3.92}, "largest_move_of_a_host_atom_angstrom": {"within 5 Å": 2.07, "beyond": 0.42}, "hirshfeld_spins": {"Si81": 0.25, "Ge82": 0.19, "Ge93": 0.09, "Ge91": 0.05}, "hyperfine_couplings_MHz": [{"atom": "Si81", "isotope": "Si-29", "isotropic": -408.3, "principal_values": [-467.2, -380.2, -377.6]}, {"atom": "Ge82", "isotope": "Ge-73", "isotropic": -259.7, "principal_values": [-273.6, -254.1, -251.6]}, {"atom": "Ge93", "isotope": "Ge-73", "isotropic": -31.8, "principal_values": [-41.4, -27.2, -26.8]}, {"atom": "Si87", "isotope": "Si-29", "isotropic": -8.3, "principal_values": [-18.4, -3.4, -3.1]}], "localised_orbitals": [{"eV": 0.51, "spin": "up", "filling": 1.0, "share_on_the_near_atoms": 0.41, "largest_shares": {"Si81": 0.2, "Ge82": 0.18, "Ge93": 0.08, "Ge91": 0.05}}], "included_correction_for_periodic_images_eV": -0.03, "near_atoms_angstrom": {"Si90": [-0.53, -0.37, 0.37], "O203": [0.59, -0.67, 1.51], "Ge95": [1.16, 0.7, -1.15], "O208": [-1.39, 0.98, 0.69], "O108": [-1.64, -1.6, 0.46], "Si123": [2.0, -1.24, 2.06], "Si99": [-2.5, 1.98, 0.0], "Ge84": [-0.06, 2.14, -2.71], "Ge103": [2.5, 2.39, 0.34], "Si85": [2.7, -0.54, -2.58], "O171": [2.43, -2.59, 1.3], "Si81": [-2.51, -0.66, -2.78], "O152": [3.23, -0.18, 2.04], "Si97": [-3.11, -2.35, 0.37], "Ge82": [-0.32, -2.99, -2.55], "O200": [0.46, 2.93, 2.7], "Si92": [-1.44, 3.55, -1.38], "Ge91": [-3.92, 0.74, -1.43], "Si76": [-1.38, 0.79, -4.18], "Ge77": [1.29, -1.88, -4.02], "Ge93": [1.25, -4.48, -1.27], "Ge73": [-4.06, -1.86, -4.12], "Si74": [-1.37, -4.59, -4.04]}}, "change of HSE06's formation energy in a cell of twice the area, eV": 0.05, "higher_forms_without_the_electronic_search": {"r²SCAN": [{"eV_higher": 1.39, "net_spin_moment_mu_B": 1, "new_bonds_angstrom": {"Si90–Ge95": 2.54, "Si90–O208": 1.67, "Ge95–O203": 1.91}, "broken_bonds_angstrom": {"Ge82–Si90": 3.5}}, {"eV_higher": 1.47, "net_spin_moment_mu_B": 1, "new_bonds_angstrom": {"Si90–O208": 1.71, "Ge95–O203": 1.87}, "broken_bonds_angstrom": {"Ge82–Si90": 2.84}}]}}, {"charge": "−2", "formation_energy_eV": {"HSE06": 3.2, "HISS": 4.12, "r²SCAN": 2.69}, "in_HSE06": {"net_spin_moment_mu_B": 0, "atoms": [{"atom": "O203", "bonds_angstrom": {"Si123": 1.574, "Ge95": 1.907}, "bond_angles_degrees": [155.9], "iao_charge": -0.94, "iao_charge_in_the_clean_stack": -0.91}, {"atom": "O208", "bonds_angstrom": {"Si99": 1.629, "Si90": 1.68}, "bond_angles_degrees": [128.9], "iao_charge": -0.9, "iao_charge_in_the_clean_stack": -0.88}, {"atom": "Ge95", "bonds_angstrom": {"O203": 1.907, "Si85": 2.438, "Si90": 2.541, "Ge84": 2.644, "Ge103": 2.654}, "iao_charge": 0.35, "iao_charge_in_the_clean_stack": -0.16}, {"atom": "Si90", "bonds_angstrom": {"O108": 1.677, "O208": 1.68, "Si81": 2.427, "Ge95": 2.541}, "bond_angles_degrees": [88.9, 98.7, 104.2, 109.7, 115.4, 130.7], "iao_charge": 0.96, "iao_charge_in_the_clean_stack": 0.49}, {"atom": "Ge82", "bonds_angstrom": {"Si74": 2.45, "Ge77": 2.451, "Ge93": 2.497}, "bond_angles_degrees": [97.5, 99.7, 101.3], "iao_charge": -0.2, "iao_charge_in_the_clean_stack": -0.06}], "distances_across_the_defect_angstrom": {"O208–Si90": 1.68, "O203–Ge95": 1.91, "Ge95–Si90": 2.54, "O203–Si90": 2.98, "O208–Ge95": 3.02, "O203–O208": 3.46}, "new_bonds_angstrom": {"Si90–Ge95": 2.54, "Si90–O208": 1.68, "Ge95–O203": 1.91}, "broken_bonds_angstrom": {"Ge82–Si90": 3.15}, "largest_move_of_a_host_atom_angstrom": {"within 5 Å": 1.15, "beyond": 0.3}, "included_correction_for_periodic_images_eV": 0.06, "near_atoms_angstrom": {"Si90": [-1.17, -0.56, -0.67], "Ge95": [1.18, 0.37, -0.92], "O208": [-1.57, 0.79, 0.25], "O203": [1.52, -0.74, 0.59], "O108": [-1.78, -1.74, 0.34], "Si123": [2.31, -1.24, 1.86], "Si99": [-2.59, 2.01, -0.1], "Ge84": [0.08, 2.09, -2.6], "Ge103": [2.52, 2.26, 0.37], "Si81": [-2.59, -0.36, -2.64], "Si85": [2.67, -0.6, -2.59], "Ge82": [-0.29, -3.0, -2.44], "O200": [0.47, 2.91, 2.69], "Si92": [-1.41, 3.54, -1.43], "Si97": [-3.25, -2.46, 0.3], "O152": [3.54, -0.23, 2.29], "O171": [2.83, -2.75, 1.56], "Ge77": [1.27, -1.95, -4.01], "Ge93": [1.29, -4.48, -1.2], "Si74": [-1.29, -4.59, -4.02]}}, "change of HSE06's formation energy in a cell of twice the area, eV": 0.05, "higher_forms_without_the_electronic_search": {"r²SCAN": [{"eV_higher": 0.88, "net_spin_moment_mu_B": 0, "new_bonds_angstrom": {"Si90–Ge95": 2.55, "Ge95–O203": 1.87, "Ge95–O208": 2.01}, "broken_bonds_angstrom": {"Si85–Ge95": 2.79}}]}}], "charges_tried_and_not_held": {"r²SCAN": {"−3": "an electron lay in the stack's own empty states, wholly or in part", "−4": "an electron lay in the stack's own empty states, wholly or in part"}}, "agreement_of_the_functionals": {"formation_energies_of_one_sign": "3 of 3"}, "run_times": ["r²SCAN relaxation in our DFT code (208 atoms): 57 s on 16 vCPUs (AMD EPYC).", "search of the defect's forms with the learned potential PET-MAD, 2 runs (207 atoms): 337 to 516 s each on 16 vCPUs (AMD EPYC).", "r²SCAN single point with a search for lower states in our DFT code (208 atoms): 113 s on 16 vCPUs (AMD EPYC).", "r²SCAN rough single points on the proposed forms in our DFT code, 4 runs (207 atoms): 84 to 194 s each on 16 vCPUs (AMD EPYC 9755, Intel Xeon 6975P-C).", "r²SCAN relaxation in our DFT code, 24 runs (207 to 208 atoms): 11 to 28 s each on one H100.", "relaxations with a learned potential, and not DFT, 5 runs (207 atoms): 3 to 11 s each on one shared H100.", "r²SCAN single point with a search for lower states in our DFT code, 3 runs (207 atoms): 15 to 18 s each on one H100.", "HSE06 relaxation in our DFT code (208 atoms): 292 s on 16 vCPUs (AMD EPYC).", "HSE06 single point with a search for lower states in our DFT code (208 atoms): 31 s on one H200.", "HSE06 relaxation in our DFT code, 6 runs (207 to 415 atoms): 16 to 66 s each on one H100.", "HSE06 single point with a search for lower states in our DFT code, 6 runs (207 atoms): 33 to 41 s each on one H100.", "HISS single point with a search for lower states in our DFT code, 4 runs (207 to 208 atoms): 48 to 70 s each on one H100.", "TASK single point with a search for lower states in our DFT code, 3 runs (207 atoms): 11 to 13 s each on one H100.", "TASK single point with a search for lower states in our DFT code (208 atoms): 99 s on 16 vCPUs (AMD EPYC).", "HSE06 relaxation in our DFT code (416 atoms): 37 s on one H200."]}